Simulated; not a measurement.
{"formula": "CaMoO3", "space_group": "Pnma", "property": "surface energy and work function", "of": {"face": "(0 1 0)", "terminations": ["O, with Mo at 0.35 Å beneath it as cut", "CaO, with O at 1.57 Å beneath it as cut"]}, "method": {"name": "r²SCAN on a slab", "program": "dft", "known_error": "In our r²SCAN tests on four faces of Fe and Ni, work functions were 0.25 to 1.0 eV too low, and Fe's mean surface energy matched measurement; other magnets' are untested."}, "notes": ["The slab was started in the crystal's magnetic order, and no other was tried at the face.", "The surface stress is rough: in our test on one face of a metal, it went from 0.8 to 1.9 N/m with the mesh and the thickness.", "The moments are sizes, for each element's outermost atoms, however deep those lie. Each is within a sphere whose radius is about 0.4 of its atom's shortest bond, so a change in that bond at the face changes the value by that alone.", "The cut breaks 19.5 Ca–O (2.36 to 2.69 Å) and 6.5 Mo–O (1.98 Å) bonds per nm², for the two new faces together.", "The slab's two sides differ, so its energy and stress are their means, and any pair of numbers is in the order of the terminations.", "The slab's atoms weren't shaken in DFT, so any distortion that orders the orbitals at the face may have been missed. In our tests with a U on six faces whose ions have a choice of orbitals, shaking lowered two surface energies, by 12 and 23%.", "The slab is bare and stoichiometric. A learned potential (PET-OMat) chose its cut and starting positions, from which r²SCAN relaxed it, with its middle held. A reconstruction may have been missed, and no other thickness was tried.", "The remaining notes are on the crystal's structure and ground state.", "Without a U, r²SCAN can turn an insulating oxide or halide with moments into a metal.", "r²SCAN can give a metal moments that are too large, or that the real one lacks, and can choose the wrong order."], "caution": "Some of these results are doubtful; see the notes after them.", "values": {"mean_surface_energy_J_per_m2": 1.34, "work_function_eV": [3.37, 1.79], "mean_tensile_surface_stress_averaged_over_directions_N_per_m": 0.8, "outer_atoms_move_out_from_slab_middle_A": [{"O": -0.12}, {"Ca": -0.25, "O": -0.01}], "moment_within_spheres_of_topmost_atoms_μB": [{"Mo": 0.71}, {"Mo": 0.86}], "their_moment_within_spheres_in_the_crystal_μB": [{"Mo": 0.86}, {"Mo": 0.86}]}, "structure": {"cell": {"a": 5.656, "b": 7.676, "c": 5.451}, "sites": [["Ca", "4c", 0.054, 0.25, 0.4839], ["Mo", "4a", 0, 0, 0], ["O", "4c", 0.478, 0.25, 0.5839], ["O", "8d", 0.2037, 0.5455, 0.6999]], "relaxed_in": "r²SCAN", "starting_structure": "a measured one from the Crystallography Open Database", "slab": {"atoms": 40, "thickness_A": 15.4, "surface_cell": {"a": 5.45, "b": 5.66, "gamma": 90.0}}}, "ground_state": {"method": "r²SCAN", "program": "dft", "energy_above_hull_meV_per_atom": 35, "magnetic_order": "antiferromagnetic"}, "notes_on_the_results": {"notes": ["In r²SCAN+U (U = 2.7 eV on Mo) the crystal has a gap of 1.18 eV. Here it's relaxed and cut without the U, since our slabs can't be started from the orbitals that it fills with one. The slab's d or f electrons may still have settled in other orbitals than the crystal's, which isn't checked directly.", "The remaining notes are on the crystal's structure and ground state.", "Against the structure on which the magnetic orders were first compared, the lowest one's relaxation strains the crystal by up to 1.5% and shifts atoms by up to 0.11 Å."]}, "run_times": {"this_property": ["The learned potential PET-OMat, first guess at the structure, which DFT may not use (20 atoms): 7 s on 4 vCPUs (AMD EPYC).", "The learned potential PET-OMat, screening and relaxations of candidate slabs, 4 runs: from 79 s (at most 96 atoms, 1 face) to 4.7 min (at most 96 atoms, 11 faces) on 16 vCPUs (Intel Xeon), summing to 9.2 min.", "r²SCAN relaxation in a fixed cell, 3 runs (40 atoms, spin-polarised, cell with vacuum): from 10 min (35 k-points, 9 steps) to 17 min (49 k-points, 7 steps) on 16 vCPUs (AMD EPYC), summing to 39 min.", "r²SCAN single point, 6 runs (spin-polarised): from 2.7 min (20 atoms, 900 k-points) to 12 min (40 atoms, 100 k-points, cell with vacuum) on 16 vCPUs, summing to 32 min.", "Together these used 22 vCPU-hours.", "These runs were for 3 cuts of its faces together."]}}